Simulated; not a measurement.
{"material": "amorphous Zn₀.₉Zr₀.₁O₁.₁ on 4H-SiC", "family": "amorphous insulators on GaN and silicon carbide", "design": {"channel": "4H-SiC", "host": "Zn", "guest": "Zr", "share": 0.1, "nitrogen": 0}, "what": "one cell of amorphous Zn₀.₉Zr₀.₁O₁.₁", "formula": "Zn58Zr6O70", "method": "Quenched from the melt with the learned potential PET-MAD, which also gave the vibrations, and relaxed with its cell in r²SCAN (our DFT code). The gap with vibrations is from one snapshot, so its difference from the gap at rest is noisy. A gap is at Γ. It passes over one filled level for every 20 anions, and up to as many empty ones that are spread over fewer than ten atoms. The optical permittivity is from r²SCAN in VASP.", "check_against_measurements": {"summary": "Barriers for holes were compared with 18 photoemission values from three groups, mostly of simple oxides on GaN. A change of insulator within one group's values was 0.63 eV off, against 1.03 eV for predicting no change, but among the metal oxides alone it was hardly better than predicting no change. Barriers for electrons failed the same check (1.6 eV off, no better than no change), and oxynitrides, the interface's own dipole and the other properties are unchecked.", "properties": {"barrier for holes": {"bar": "missed, with an error in a change of 0.63 eV, where 0.5 was allowed and predicting no change gives 1.03", "least_change_taken_as_resolved": "0.65 eV"}}, "failed": {"barrier for electrons": "an error in a change of 1.63 eV, against a bar of 0.50 and 1.60 for predicting no change"}}, "known_limit": "Against 12 measured cases on GaN and SiC, ten of this method's conduction edges were within about 0.8 eV, as often high as low. MgO's was about 3 eV too low, and that of an oxide of Al and Ti 1.5 eV too high. So a change in the barrier for electrons between insulators was no better than predicting none.", "caveats": ["By our own rule, a cell is partly crystallised if its cations' strongest Bragg peak is over half a perfect crystal's. Glassy ones have 0.15 to 0.4 of it, and some lie between.", "The hybrid's gaps of these glasses can miss those of real films by about 2 eV either way. Silica's is 9.9 eV against a measured 8.9 (Afanas'ev and Stesmans, 2000), and MgO's barriers on GaN are 2.3 eV for holes and 0.1 for electrons, against a measured 1.2 and 2.8 (Supardan and colleagues, 2019)."], "quench_ps": 15.0, "partly_crystallised": false, "density_g_cm3": 5.649, "optical_permittivity_zz": 4.396, "gap_ev": {"r2scan": 1.699, "hse06": 2.876, "dielectric_dependent_pbe0": 3.384, "dielectric_dependent_pbe0_with_vibrations": 3.207}, "cations": {"Zn": {"anions_around": 4.0, "median_bond_angstrom": 1.981}, "Zr": {"anions_around": 6.333, "median_bond_angstrom": 2.147}}, "largest_force_left_ev_angstrom": 0.038, "structure_from_learned_potential": {"lattice_angstrom": [[11.772, 0.0, 0.0], [0.0, 11.772, 0.0], [0.0, 0.0, 11.772]], "sites_fractional": [["Zn", 0.4846, 0.9789, 0.538], ["O", 0.5146, 0.5167, 0.6359], ["O", 0.6629, 0.2718, 0.8992], ["Zn", 0.8663, 0.456, 0.5972], ["O", 0.7536, 0.0454, 0.2495], ["O", 0.2849, 0.591, 0.7453], ["O", 0.648, 0.7226, 0.5813], ["O", 0.8048, 0.8638, 0.8682], ["Zn", 0.2758, 0.5785, 0.4303], ["Zn", 0.6072, 0.39, 0.0019], ["O", 0.9814, 0.825, 0.402], ["Zn", 0.2142, 0.2463, 0.7499], ["Zn", 0.02, 0.7572, 0.899], ["Zn", 0.6107, 0.9978, 0.3274], ["O", 0.3599, 0.7099, 0.4906], ["O", 0.2764, 0.4343, 0.521], ["Zn", 0.465, 0.2037, 0.6771], ["Zn", 0.6814, 0.9722, 0.9803], ["O", 0.4332, 0.1409, 0.5212], ["Zr", 0.6616, 0.1969, 0.1934], ["Zn", 0.2114, 0.3778, 0.1251], ["O", 0.9882, 0.3517, 0.5479], ["O", 0.7247, 0.5056, 0.0061], ["Zn", 0.8912, 0.7021, 0.6897], ["Zn", 0.818, 0.3669, 0.3705], ["O", 0.3349, 0.5813, 0.2727], ["O", 0.5831, 0.8838, 0.8868], ["Zn", 0.54, 0.159, 0.9244], ["Zn", 0.1217, 0.4408, 0.5804], ["Zn", 0.0282, 0.6929, 0.4878], ["O", 0.5487, 0.5901, 0.378], ["O", 0.6201, 0.2323, 0.6204], ["O", 0.6097, 0.0949, 0.0601], ["O", 0.7052, 0.2477, 0.3586], ["Zr", 0.4304, 0.921, 0.7898], ["Zn", 0.8057, 0.781, 0.0225], ["Zn", 0.5635, 0.2203, 0.4447], ["O", 0.4584, 0.0909, 0.8002], ["Zn", 0.5797, 0.462, 0.4963], ["O", 0.5861, 0.9414, 0.669], ["Zn", 0.8729, 0.8012, 0.2899], ["O", 0.9528, 0.1945, 0.8801], ["O", 0.4903, 0.7462, 0.7527], ["Zn", 0.0639, 0.8918, 0.1071], ["Zn", 0.7222, 0.2767, 0.7414], ["O", 0.7348, 0.6432, 0.7878], ["Zn", 0.9584, 0.2786, 0.2011], ["Zn", 0.3228, 0.0892, 0.9884], ["Zn", 0.1624, 0.5222, 0.8427], ["O", 0.2008, 0.1298, 0.8775], ["O", 0.3471, 0.9448, 0.6251], ["O", 0.3863, 0.6939, 0.0089], ["Zn", 0.1539, 0.9783, 0.815], ["Zn", 0.0743, 0.9542, 0.3639], ["Zn", 0.3132, 0.7199, 0.1977], ["O", 0.8267, 0.8508, 0.6414], ["Zn", 0.8047, 0.209, 0.964], ["Zn", 0.1614, 0.1418, 0.2293], ["Zn", 0.598, 0.6176, 0.0066], ["O", 0.7178, 0.0224, 0.4779], ["Zn", 0.6874, 0.0738, 0.6301], ["O", 0.2979, 0.0865, 0.1589], ["O", 0.8327, 0.0454, 0.0018], ["Zn", 0.4754, 0.7449, 0.3703], ["O", 0.3822, 0.9358, 0.9684], ["Zn", 0.085, 0.1956, 0.9715], ["O", 0.0981, 0.2555, 0.1194], ["O", 0.7426, 0.4614, 0.4817], ["Zn", 0.705, 0.8566, 0.497], ["O", 0.9085, 0.6637, 0.9827], ["O", 0.1323, 0.5249, 0.1575], ["Zn", 0.3159, 0.3166, 0.4049], ["Zn", 0.0489, 0.5131, 0.296], ["O", 0.1765, 0.1739, 0.6074], ["Zn", 0.4045, 0.6399, 0.8498], ["Zn", 0.4864, 0.6826, 0.5965], ["O", 0.1095, 0.5605, 0.4355], ["O", 0.2397, 0.96, 0.3965], ["O", 0.0215, 0.9918, 0.7232], ["Zn", 0.2685, 0.5797, 0.0505], ["O", 0.3666, 0.3196, 0.7481], ["O", 0.3347, 0.3496, 0.2312], ["O", 0.9832, 0.0485, 0.4794], ["O", 0.2562, 0.4365, 0.9718], ["Zn", 0.8822, 0.015, 0.155], ["Zr", 0.8978, 0.0123, 0.8353], ["O", 0.9032, 0.8465, 0.1419], ["O", 0.9339, 0.2326, 0.3547], ["O", 0.2563, 0.8475, 0.8095], ["O", 0.1839, 0.218, 0.3763], ["O", 0.7389, 0.7405, 0.3486], ["Zn", 0.8271, 0.1089, 0.3934], ["Zn", 0.1799, 0.7259, 0.718], ["O", 0.2124, 0.8341, 0.1418], ["O", 0.7801, 0.1065, 0.7584], ["Zn", 0.6402, 0.685, 0.2335], ["Zn", 0.979, 0.9137, 0.5832], ["Zn", 0.2562, 0.812, 0.9759], ["Zr", 0.677, 0.8109, 0.7482], ["O", 0.9088, 0.4454, 0.2487], ["O", 0.4813, 0.3647, 0.4064], ["Zn", 0.414, 0.2106, 0.1737], ["Zn", 0.3596, 0.4615, 0.6624], ["Zr", 0.4727, 0.4696, 0.2602], ["O", 0.8953, 0.6147, 0.5514], ["O", 0.5655, 0.3422, 0.1568], ["O", 0.9543, 0.4369, 0.962], ["Zr", 0.0538, 0.2045, 0.4887], ["O", 0.0466, 0.9153, 0.9416], ["Zn", 0.4913, 0.835, 0.0537], ["O", 0.0409, 0.0255, 0.2141], ["Zn", 0.7439, 0.6299, 0.4754], ["Zn", 0.317, 0.9463, 0.2415], ["O", 0.5498, 0.575, 0.1557], ["Zn", 0.6143, 0.5374, 0.7616], ["Zn", 0.0293, 0.5668, 0.0382], ["O", 0.5216, 0.1334, 0.2841], ["O", 0.1537, 0.6572, 0.9555], ["Zn", 0.8361, 0.5427, 0.883], ["O", 0.6492, 0.7661, 0.0782], ["O", 0.1169, 0.392, 0.7485], ["Zn", 0.2636, 0.8429, 0.5208], ["O", 0.1181, 0.7987, 0.5822], ["Zn", 0.842, 0.4393, 0.0951], ["O", 0.8114, 0.2699, 0.12], ["Zn", 0.2787, 0.0773, 0.521], ["Zn", 0.388, 0.3656, 0.9066], ["O", 0.4372, 0.8281, 0.2217], ["O", 0.5139, 0.5054, 0.895], ["O", 0.8249, 0.4078, 0.7487], ["O", 0.4104, 0.2333, 0.003], ["O", 0.5454, 0.8847, 0.4209], ["O", 0.0289, 0.6627, 0.7645], ["Zn", 0.9697, 0.3506, 0.8163]]}, "structure_after_r2scan": {"lattice_angstrom": [[11.662, 0.01, -0.013], [0.01, 11.528, 0.055], [-0.013, 0.055, 11.937]], "sites_fractional": [["Zn", 0.4954, 0.9675, 0.5328], ["O", 0.5297, 0.5163, 0.6278], ["O", 0.6635, 0.2777, 0.92], ["Zn", 0.8684, 0.444, 0.6005], ["O", 0.7319, 0.0328, 0.2491], ["O", 0.2905, 0.5917, 0.7426], ["O", 0.6678, 0.7331, 0.5769], ["O", 0.798, 0.8727, 0.8852], ["Zn", 0.2779, 0.5729, 0.4417], ["Zn", 0.5832, 0.4015, 0.0082], ["O", 0.0671, 0.7602, 0.34], ["Zn", 0.2062, 0.2475, 0.7438], ["Zn", 0.0351, 0.7583, 0.9037], ["Zn", 0.5666, 0.9707, 0.2716], ["O", 0.3719, 0.7063, 0.4891], ["O", 0.2788, 0.4276, 0.5302], ["Zn", 0.4625, 0.204, 0.6731], ["Zn", 0.6902, 0.9765, 0.9739], ["O", 0.4419, 0.1361, 0.5206], ["Zr", 0.6531, 0.1931, 0.1858], ["Zn", 0.2038, 0.3994, 0.1297], ["O", 0.9831, 0.331, 0.5573], ["O", 0.7045, 0.5242, 0.0265], ["Zn", 0.8984, 0.6889, 0.7061], ["Zn", 0.8049, 0.3578, 0.374], ["O", 0.3299, 0.6085, 0.2884], ["O", 0.5806, 0.8852, 0.8856], ["Zn", 0.5397, 0.1592, 0.9247], ["Zn", 0.1194, 0.4272, 0.5844], ["Zn", 0.039, 0.6839, 0.4936], ["O", 0.5656, 0.6134, 0.3103], ["O", 0.621, 0.2542, 0.6315], ["O", 0.6004, 0.0815, 0.06], ["O", 0.6899, 0.2382, 0.356], ["Zr", 0.4317, 0.9221, 0.7856], ["Zn", 0.8083, 0.7803, 0.0281], ["Zn", 0.5337, 0.2098, 0.4092], ["O", 0.4607, 0.0956, 0.7986], ["Zn", 0.592, 0.3959, 0.5304], ["O", 0.5919, 0.95, 0.6689], ["Zn", 0.915, 0.7721, 0.2868], ["O", 0.9525, 0.2039, 0.8836], ["O", 0.5009, 0.7535, 0.735], ["Zn", 0.0649, 0.9044, 0.1015], ["Zn", 0.7173, 0.276, 0.764], ["O", 0.7389, 0.6455, 0.7892], ["Zn", 0.9529, 0.2764, 0.2108], ["Zn", 0.3194, 0.1013, 0.9863], ["Zn", 0.1639, 0.5291, 0.8401], ["O", 0.1971, 0.1444, 0.88], ["O", 0.3534, 0.9423, 0.6197], ["O", 0.4195, 0.7109, 0.9748], ["Zn", 0.1596, 0.9881, 0.8206], ["Zn", 0.0904, 0.9335, 0.3566], ["Zn", 0.1911, 0.6892, 0.228], ["O", 0.8511, 0.8517, 0.6791], ["Zn", 0.8132, 0.2198, 0.9745], ["Zn", 0.153, 0.1458, 0.2308], ["Zn", 0.5687, 0.6306, 0.0313], ["O", 0.7536, 0.0157, 0.5044], ["Zn", 0.6892, 0.0865, 0.6315], ["O", 0.2839, 0.0921, 0.1503], ["O", 0.8416, 0.0532, 0.0097], ["Zn", 0.4488, 0.7444, 0.3383], ["O", 0.375, 0.9478, 0.9609], ["Zn", 0.0854, 0.2148, 0.9764], ["O", 0.0911, 0.2695, 0.1254], ["O", 0.7424, 0.4561, 0.4874], ["Zn", 0.707, 0.8623, 0.4761], ["O", 0.9173, 0.6687, 0.9822], ["O", 0.1152, 0.5412, 0.1796], ["Zn", 0.3044, 0.3244, 0.4041], ["Zn", 0.0301, 0.5067, 0.3151], ["O", 0.1822, 0.1727, 0.6004], ["Zn", 0.4275, 0.6372, 0.8268], ["Zn", 0.5067, 0.6843, 0.5829], ["O", 0.1088, 0.5389, 0.447], ["O", 0.2557, 0.955, 0.3895], ["O", 0.0273, 0.0166, 0.7288], ["Zn", 0.3152, 0.5822, 0.0273], ["O", 0.3607, 0.3181, 0.7432], ["O", 0.323, 0.3595, 0.2375], ["O", 0.0091, 0.0154, 0.4747], ["O", 0.2427, 0.4359, 0.9706], ["Zn", 0.871, 0.0082, 0.1647], ["Zr", 0.9013, 0.0176, 0.841], ["O", 0.9078, 0.8424, 0.1453], ["O", 0.9235, 0.2203, 0.3602], ["O", 0.2571, 0.8522, 0.8077], ["O", 0.1755, 0.2183, 0.3766], ["O", 0.777, 0.7444, 0.362], ["Zn", 0.8032, 0.1047, 0.3853], ["Zn", 0.1903, 0.7304, 0.7141], ["O", 0.2107, 0.8307, 0.1407], ["O", 0.7735, 0.1094, 0.7697], ["Zn", 0.6679, 0.7214, 0.2436], ["Zn", 0.9868, 0.9172, 0.6045], ["Zn", 0.2673, 0.8118, 0.979], ["Zr", 0.6845, 0.8173, 0.7482], ["O", 0.8932, 0.4446, 0.2584], ["O", 0.4779, 0.3739, 0.4062], ["Zn", 0.3965, 0.2215, 0.1692], ["Zn", 0.3719, 0.4644, 0.661], ["Zr", 0.4676, 0.4786, 0.2573], ["O", 0.9062, 0.6103, 0.5633], ["O", 0.5719, 0.3493, 0.1724], ["O", 0.9371, 0.4386, 0.9749], ["Zr", 0.0496, 0.1856, 0.4893], ["O", 0.048, 0.9206, 0.9393], ["Zn", 0.4962, 0.8585, 0.043], ["O", 0.0359, 0.0231, 0.2192], ["Zn", 0.7545, 0.625, 0.4851], ["Zn", 0.3121, 0.9434, 0.2257], ["O", 0.4544, 0.5214, 0.0947], ["Zn", 0.6327, 0.5193, 0.7571], ["Zn", 0.0353, 0.5633, 0.039], ["O", 0.5023, 0.1309, 0.2665], ["O", 0.1707, 0.6592, 0.9722], ["Zn", 0.8211, 0.5523, 0.9038], ["O", 0.6531, 0.7678, 0.0919], ["O", 0.108, 0.3953, 0.7504], ["Zn", 0.2716, 0.8385, 0.5161], ["O", 0.1202, 0.7994, 0.579], ["Zn", 0.8221, 0.4444, 0.1086], ["O", 0.8064, 0.2696, 0.1305], ["Zn", 0.2847, 0.0731, 0.5172], ["Zn", 0.3781, 0.3679, 0.8977], ["O", 0.4571, 0.8606, 0.2047], ["O", 0.5126, 0.4889, 0.8709], ["O", 0.811, 0.417, 0.7534], ["O", 0.4156, 0.2442, 0.0043], ["O", 0.5494, 0.8793, 0.4089], ["O", 0.0464, 0.6585, 0.7747], ["Zn", 0.9613, 0.3643, 0.8228]]}, "run_times": ["r²SCAN and HSE06 on the channel's crystal in our DFT code (8 atoms): 8 s on 16 vCPUs (Intel Xeon).", "melt, quench and vibrations of the glass with PET-MAD, 6 runs (134 atoms): 2,871 to 3,085 s each on 4 vCPUs (AMD EPYC).", "r²SCAN relaxation of the glass in our DFT code, 6 runs (134 atoms): 192 to 820 s each on 16 vCPUs (AMD EPYC, Intel Xeon).", "levels of the glass in our DFT code, once with HSE06 and twice with dielectric-dependent PBE0, 6 runs (134 atoms): 472 to 1,155 s each on 16 vCPUs (AMD EPYC, Intel Xeon).", "melt and quench of the insulator on the channel with PET-MAD, 10 runs (306 atoms): 1,119 to 6,105 s each on 16 vCPUs (AMD EPYC, Intel Xeon).", "r²SCAN relaxation of the stack in our DFT code, 10 runs (402 atoms): 207 to 806 s each on 16 vCPUs (AMD EPYC, Intel Xeon)."]}